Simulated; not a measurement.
{"formula": "K3NaTl2Br6", "space_group": "C2/m", "property": "band gap", "method": {"name": "HSE06, without phonons or spin–orbit coupling, but for the values that name the coupling", "program": "dft", "known_error": "In our tests on ten halides of Tl or Pb, HSE06 without spin–orbit coupling missed the measured gap by 0.3 eV on average, either way."}, "notes": ["The change that spin–orbit coupling makes to the gap is from HSE06 made self-consistent with it.", "In our tests on five halides of Tl or Pb, HSE06's gap with the coupling was 0.4 to 1.0 eV narrower than the measured one.", "Coordinates of k are in the reciprocal axes of the conventional cell."], "structure": {"cell": {"a": 7.974, "b": 13.785, "c": 7.865, "beta": 109.82}, "sites": [["K", "2a", 0, 0, 0], ["K", "4g", 0, 0.3268, 0], ["Na", "2d", 0, 0.5, 0.5], ["Tl", "4h", 0, 0.1644, 0.5], ["Br", "4i", 0.2705, 0, 0.7468], ["Br", "8j", 0.2375, 0.3432, 0.7437]], "relaxed_in": "r²SCAN+rVV10", "starting_structure": "a calculated one from the Alexandria database"}, "values": {"band_gap_eV": 4.36, "gap_type": "indirect", "valence_top_at": "zone-boundary point k = (0.5, 0.5, 0)", "conduction_bottom_at": "zone-boundary point k = (0, 0, 0.5)", "least_direct_gap_eV": 4.43, "least_direct_gap_at": "zone-boundary point k = (0, 0, 0.5)", "band_gap_with_spin_orbit_eV": 4.16, "least_direct_gap_with_spin_orbit_eV": 4.22}, "ground_state": {"method": "r²SCAN+rVV10", "program": "dft", "energy_above_hull_meV_per_atom": 26, "band_gap_eV": 3.85, "band_gap_with_spin_orbit_eV": 3.64, "magnetic_order": "none"}, "run_times": {"this_property": ["HSE06 single point with band energies, 2 runs (12 atoms): 14 s (12 k-points, bands at 1 k-point) and 17 s (18 k-points, bands at 6 k-points) on 16 vCPUs (Intel Xeon).", "HSE06+SOC single point with band energies (12 atoms, 12 k-points, bands at 1 k-point): 75 s on 16 vCPUs (Intel Xeon).", "Together these used 28 vCPU-minutes."]}}